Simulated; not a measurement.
{"formula": "LiTbSe2", "space_group": "R-3m", "property": "orbital make-up of the electronic states", "method": {"name": "r²SCAN, with Löwdin's projections of the states", "program": "our DFT code", "known_error": "In our tests on 61 crystals, our DFT code and VASP agreed within 0.05 eV on a centre and 1 point on a share nine times in ten, but another choice of orbitals often changes a share by 10 to 60% of itself, and typically moves a centre by 0.1 eV, or by 0.3 for an early metal's d and 0.7 for a metal's p."}, "notes": ["Our DFT code projects the states on free atoms' orbitals, made orthogonal by Löwdin's method, and our own script averages over energy, so counts and shares are approximate.", "A shell's centre is the mean energy of the middle 80% of its filled states, over all its element's atoms, and its marks are the means around their 10% and 90% points. Its count includes its share of the bonds, so a formally empty shell has one too.", "Energies are from the valence-band top, and states are counted down to −17 eV. A shell may have gaps between its marks, so its centre is a mean and needn't be a level. Weight in a distant band can pull a mark far out, and the centre too.", "The shares of the highest filled and the lowest empty state are means over any states that are degenerate with them. Those within 0.3 eV can differ, since a flatter band nearby can outweigh that state.", "The rest of the states lies in shells that aren't named, such as most elements' outer s, or in no orbital, as between the atoms. Most metals' empty p shells aren't projected on, so their neighbours' counts and shares take in part of that weight.", "The d shell of Tb is wide enough to take in part of the neighbours' states, so its weight in the filled states can be too high.", "These states are calculated without spin–orbit coupling, which would split Se 4p.", "The remaining notes are on the crystal's structure and ground state.", "Tb is calculated as trivalent, with its 4f electrons held in the core, so their moment and levels are left out. Its PAW file is pslibrary's, regenerated with an added f projector that was set by agreement with VASP.", "The gap in r²SCAN is typically 20 to 30% too narrow, by our tests."], "caution": "The crystal's structure or ground state is in some doubt; see the notes after the results.", "values": {"filled_shells": {"Tb 5d": {"electrons_per_atom": 1.8, "centre_eV": null, "lower_mark_eV": null, "upper_mark_eV": -1.2}, "Se 4p": {"electrons_per_atom": 4.9, "centre_eV": -1.87, "lower_mark_eV": -3.2, "upper_mark_eV": -0.7}}, "shares_within_0.3_eV_of_the_valence_band_top_percent": {"Se 4p": 96, "Tb 5d": 2, "the rest": 2}, "shares_within_0.3_eV_of_the_conduction_band_bottom_percent": {"Tb 5d": 82, "Se 4p": 10, "the rest": 8}, "shares_of_the_highest_filled_state_percent": {"Se 4p": 97, "the rest": 3}, "shares_of_the_lowest_empty_state_percent": {"Tb 5d": 84, "Se 4p": 8, "the rest": 8}}, "structure": {"cell": {"a": 4.074, "c": 19.484}, "sites": [["Li", "3a", 0, 0, 0], ["Tb", "3b", 0, 0, 0.5], ["Se", "6c", 0, 0, 0.2507]], "relaxed_in": "r²SCAN", "starting_structure": "a calculated one from the Materials Project"}, "ground_state": {"method": "r²SCAN", "program": "our DFT code", "energy_above_hull_meV_per_atom": 0, "magnetic_order_without_4f_moments": "none"}, "notes_on_the_results": {"notes": ["Part of Tb 5d lies far down, among the s bands, which pull its lower mark down to −10.8 eV, and can pull its centre too, which comes out at −2.95 eV, so neither is given as a value.", "The remaining notes are on the crystal's structure and ground state.", "Learned potentials relaxed some other structures of this formula and put them higher, and DFT didn't calculate them, so one may still be lower."]}, "run_times": {"this_property": ["Our DFT code, r²SCAN single point with density of states (4 atoms, 7×7×7 k-mesh, 16×16×16 k-mesh for the density of states): 23 s on 4 vCPUs (AMD EPYC)."]}}